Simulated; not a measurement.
{"formula": "Sc2IrSi2", "space_group": "P4/mbm", "property": "optical response and colour of a metal", "method": {"name": "r²SCAN", "program": "dft", "known_error": "In our tests on 21 metals, its reflectance near 633 nm missed the measured one by 4 percentage points in the median, but by 19 to 28 in copper, TiN and AuAl₂, and in an earlier test by 38 in VN."}, "notes": ["The spectrum is that of independent particles, without local fields or spin–orbit coupling. The free electrons' damping isn't calculated, but taken as 0.1 eV. The transitions between bands are smeared by 0.1 eV, and their lifetimes, which would smooth peaks and dips, are left out.", "A reflectance is a flat surface's at normal incidence, and the colour is that of its mirror reflection in daylight. They and ε are means over polarisations. The film is free-standing and has that mean ε, and the sunlight is AM1.5G. The sphere is far smaller than the wavelength, and a value for a range is a mean over photon energy. The dip is the lowest clear local minimum from 390 to 750 nm, and its place is only rough.", "The lowest plasmon is taken as the first energy at which ε₁ rises through zero with an ε₂ under 2, or under 5 if that zero is sharp. The strongest peak of energy loss can lie far higher. Over 8 eV ε₁ often grazes zero, so the plasmon can be many eV wide, and another zero could have counted. Its energy hasn't been tested against measurement."], "caution": "The crystal's structure or ground state is in some doubt; see the notes after the results.", "structure": {"cell": {"a": 6.287, "c": 4.17}, "sites": [["Sc", "4g", 0.1728, 0.6728, 0], ["Ir", "2b", 0, 0, 0.5], ["Si", "4h", 0.3654, 0.8654, 0.5]], "relaxed_in": "r²SCAN", "starting_structure": "a calculated one from the Open Quantum Materials Database"}, "values": {"unscreened_plasma_energy_of_free_electrons_eV": 3.34, "least_unscreened_plasma_energy_over_polarisations_eV": 2.96, "polarisation_of_plasmon_and_onset": "along c", "lowest_plasmon_eV": 18.54, "interband_onset_eV": null, "reflectance_percent": {"450 nm": 44, "550 nm": 44, "633 nm": 44, "650 nm": 44}, "permittivity_at_633_nm": {"ε1": 10, "ε2": 15}, "dip_in_reflectance": {"wavelength_nm": 490, "reflectance_percent": 41}, "interband_ε2": {"0.5 eV": 33, "0.75 eV": 23, "1 eV": 15, "1.25 eV": 12, "1.5 eV": 11, "2 eV": 15, "3 eV": 17, "5 eV": 9.6}, "colour_CIELAB": {"L*": 72, "a*": 1, "b*": 0, "C*": 1}, "sunlight_absorbed_by_an_opaque_piece_percent": 53, "daylight_through_a_10_nm_film_percent": 28, "width_of_hyperbolic_range_eV": 0.0, "absorption_of_a_small_sphere_in_water_um2_per_um3": {"400 to 700 nm": 12, "700 to 1350 nm": 6.5}, "mean_interband_ε2_from_800_to_2500_nm": 18}, "ground_state": {"method": "r²SCAN", "program": "dft", "energy_above_hull_meV_per_atom": 12, "magnetic_order": "none"}, "notes_on_the_results": {"notes": ["The free electrons' plasma energy is 3.34 eV (3.0 across c and 4.0 along c). The plasmon is given for light polarised along c, where the crystal conducts best. That polarisation's ε₁ first rises through zero at 1.04 eV, but with an ε₂ of 17 that is too damped to count as a plasmon. The lowest zero that is sharp, or has little loss, is the plasmon at 18.54 eV.", "Up to 8 eV, the mean ε₂ of the transitions between bands has local peaks of 18 at 2.8 eV and 12 at 5.8 eV. For light polarised along c, the ε₂ of the transitions between bands is already over 1 at 0.3 eV, the lowest energy that is looked at, so no onset is given. A clear window, in which it stays under 1 just above the plasmon, is looked for only where the plasmon lies under 5 eV.", "At 633 nm, depending on the polarisation, it reflects 46% across c and 40% along c, a contrast of 6 points.", "Between 0.5 and 5 eV, a small sphere of it in water absorbs with its most prominent peak at 2.40 eV, where its cross-section for each volume is 13 μm² per μm³ and ε is 1.9 + 6.7i for the polarisation that absorbs most. By 5 eV that cross-section has risen further, to 42. The sphere's plasmon needs ε₁ near −3.5 and a small ε₂.", "From 3.00 eV to 3.65 eV, ε₁ is negative for one polarisation and positive for another, and that is the widest of several such stretches. But to count as hyperbolic it has to be larger in size than ε₂ in both, and no such range is 0.05 eV wide. Within that stretch it comes nearest at 3.24 eV, where ε is −2.9 + 16i across c and 5.7 + 8.3i along c.", "The remaining notes are on the crystal's structure and ground state.", "Learned potentials relaxed some other structures of this formula and put them higher, and DFT didn't calculate them, so one may still be lower."]}, "run_times": {"this_property": ["r²SCAN single point with independent-particle optics (10 atoms, 350 k-points, 175-point k-mesh for the optics, 128 bands, k·p interpolation between the k-points): 61 s on 4 vCPUs (AMD EPYC)."]}}